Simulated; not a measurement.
{"formula": "NaGaUO5", "space_group": "C2/c", "property": "band gap", "method": {"name": "HSE06, without phonons or spin–orbit coupling, but for the values that name the coupling", "program": "dft", "known_error": "In our three tests on gaps that end in an empty f level, HSE06 without spin–orbit coupling lay 0 to 1.1 eV above the measured optical gap."}, "notes": ["The change that spin–orbit coupling makes to the gap is from HSE06 made self-consistent with it.", "Coordinates of k are in the reciprocal axes of the conventional cell."], "structure": {"cell": {"a": 6.982, "b": 9.335, "c": 7.881, "beta": 114.82}, "sites": [["Na", "4e", 0, 0.3348, 0.25], ["Ga", "4e", 0, 0.6872, 0.25], ["U", "4a", 0, 0, 0], ["O", "4e", 0, 0.0816, 0.25], ["O", "8f", 0.1109, 0.1972, 0.6249], ["O", "8f", 0.1931, 0.4366, 0.9148]], "relaxed_in": "r²SCAN", "starting_structure": "a calculated one from the Alexandria database"}, "values": {"band_gap_eV": 3.87, "gap_type": "direct", "valence_top_at": "Γ", "conduction_bottom_at": "Γ", "least_direct_gap_eV": 3.87, "band_gap_with_spin_orbit_eV": 3.47, "least_direct_gap_with_spin_orbit_eV": 3.47}, "ground_state": {"method": "r²SCAN", "program": "dft", "energy_above_hull_meV_per_atom": 63, "band_gap_eV": 2.24, "band_gap_with_spin_orbit_eV": 1.91, "magnetic_order": "none"}, "notes_on_the_results": {"notes": ["The conduction bands are as low at the zone-boundary point k = (0.5, 0.5, 0), to within 0.01 eV."]}, "run_times": {"this_property": ["HSE06 single point with band energies, 2 runs (16 atoms): 39 s (18 k-points, bands at 2 k-points) and 2.0 min (45 k-points, bands at 5 k-points) on 16 vCPUs (Intel Xeon).", "HSE06+SOC single point with band energies (16 atoms, 18 k-points, bands at 2 k-points): 7.4 min on 16 vCPUs (Intel Xeon).", "Together these used 2.7 vCPU-hours."]}}